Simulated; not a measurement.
{"formula": "LuZnSn2", "space_group": "P4/nmm", "property": "electron–phonon coupling and superconductivity", "method": {"name": "Harmonic phonons and their coupling to the electrons by linear response in PBEsol, with spin–orbit coupling, and then the isotropic Eliashberg equations, with an assumed μ* of 0.13, the conventional value (arXiv:cond-mat/9604124), which we take at the phonons' root mean square energy", "program": "dft", "known_error": "In our tests on 11 heavy superconductors it gave 0.4 to 3.4 times the measured transition temperatures, and typically 0.8 times."}, "notes": ["The mesh of phonons stands for a supercell 12 Å wide. The electrons' smearing of 0.4 eV, with which the phonons were calculated, can hide a weak charge-density wave. For the sums over the Fermi surface, the phonons and their coupling were interpolated onto a much denser mesh.", "Our own script gets the gap at 0 K, which is Δ and not 2Δ, from the isotropic transition by Mitrović's fit, the coherence length from that gap, and the penetration depth from λ and the plasma energy, as means over directions for a crystal without defects.", "It's in PBEsol since we don't run r²SCAN's linear response with spin–orbit coupling.", "The remaining notes are on the crystal's structure and ground state.", "r²SCAN puts grey tin, the reference for Sn, about 0.1 eV per atom too far below white tin, the metal (against the real difference in Mehl et al., arXiv:2010.07168). So a metal's formation energy can be about 0.1 eV too high for each Sn atom, as our fit to measured intermetallics also finds, with a wide scatter. That changes its energy above the hull only where elemental Sn is a competing phase."], "caution": "Some of these results are doubtful; see the notes after them.", "structure": {"origin_choice": 2, "cell": {"a": 4.287, "c": 9.691}, "sites": [["Lu", "2c", 0.25, 0.25, 0.25], ["Zn", "2a", 0.75, 0.25, 0], ["Sn", "2b", 0.75, 0.25, 0.5], ["Sn", "2c", 0.25, 0.25, 0.8156]], "relaxed_in": "r²SCAN", "starting_structure": "a calculated one from the Materials Project"}, "values": {"electron_phonon_coupling_lambda": 0.57, "lambda_by_the_element_that_moves": {"Lu": 0.12, "Zn": 0.13, "Sn": 0.31}, "three_lowest_branches_share_of_lambda_percent": 39, "most_strongly_coupled_share_of_the_zone_that_gives_half_of_lambda_percent": 45, "superconducting_temperature_K": 1.0, "superconducting_temperature_at_other_mu_star_K": {"0.10": 1.6, "0.16": 0.59}, "superconducting_temperature_anisotropic_K": 1.1, "superconducting_temperature_by_mcmillans_formula_K": 1.2, "superconducting_temperature_by_allen_and_dynes_formula_K": 1.2, "superconducting_gap_meV": 0.15, "gap_spread_percent": 36, "london_penetration_depth_nm": 48, "coherence_length_nm": 650, "sommerfeld_coefficient_with_phonon_enhancement_mJ_per_K2_per_mol_of_formula_units": 6.0, "states_of_both_spins_at_fermi_level_per_eV_per_atom": 0.41, "plasma_energy_eV": 5.2, "root_mean_square_fermi_speed_1e6_m_per_s": 0.74, "coupling_weighted_logarithmic_mean_phonon_energy_meV": 8.1, "coupling_weighted_root_mean_square_phonon_energy_meV": 11, "lambda_times_mean_square_phonon_energy_meV2": 73, "phonon_energy_below_which_half_of_lambda_lies_meV": 9.5, "highest_phonon_energy_meV": 22}, "ground_state": {"method": "r²SCAN", "program": "dft", "energy_above_hull_meV_per_atom": 33, "magnetic_order": "none"}, "notes_on_the_results": {"notes": ["The values aren't for the structure given, but for the one to which it relaxes again in PBEsol without spin–orbit coupling, where its volume is 3.2% smaller.", "The anisotropic transition temperature is from equations that let the gap vary over the Fermi surface, and follow the density of states away from the Fermi level. At a quarter of that temperature, the middle 90% of the states at the Fermi level have gaps of 0.13 to 0.19 meV, a spread of 36% of their mean.", "With an eighth of the points on the mesh for the Fermi surface, λ comes out within 1%, and the transition within 0.1 K. The full mesh's density of states is within 3% of the converged one. The phonons' own mesh wasn't refined. At q = (0, 0, 0.5), q = (0.5, 0, 0.5) and q = (0.5, 0.5, 0.5) in the reciprocal axes of the cell that is given, where a distortion would double the primitive cell, the phonons are merely interpolated, so an instability there could be missed."]}, "run_times": {"this_property": ["PBEsol single point, 2 runs (8 atoms): 6 s (64 k-points) and 24 s (512 k-points) on 4 vCPUs (Intel Xeon).", "PBEsol relaxation (8 atoms, 216 k-points, 5 steps): 18 s on 4 vCPUs (Intel Xeon).", "PBEsol+SOC DFPT electron–phonon coupling with its ground state, Boltzmann resistivity and Eliashberg equations (8 atoms, 216 k-points, 8-point q-mesh, 4,096-point fine k- and q-mesh): 2.0 h on 60 vCPUs (Intel Xeon).", "Together these used 117 vCPU-hours."]}}